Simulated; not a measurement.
{"material": "Ni₃In with Ag on 9 of 18 Ni sites and Pb on 2 of 6 In sites", "family": "alloyed compounds of solder joints and wire bonds", "design": {"compound": "Ni3In", "pad_additive": "Ag", "pad_percent": 50, "solder_additive": "Pb", "solder_percent": 30}, "formula": "Ni9Ag9In4Pb2", "started_from": "a structure of the plain compound from a list of calculated crystals, which a learned potential may have relaxed", "space_group_of_that_start": "P6_3/mmc", "method": "r²SCAN, at 0 K, with the cell and atoms relaxed and without spin–orbit coupling", "check_against_measurements": {"summary": "For plain compounds the change of volume passed its check against diffraction, where differences between two missed by 1.6 percentage points (root mean square, 106 crystals), or 2.1 for those of Fe and Co (19). So did an additive's effect on it in alloys without Fe or Co, missing by 0.8 in 10 series. The heat was compared with calorimetry on 52 crystals, and on 11 additions, whose effects it missed by 3.7 kJ for each mole of atoms, against a bar of 2.5, and the energy above rivals is unchecked.", "properties": {"change of volume": {"bar": "missed, with an error in an additive's effect of 1.01 percentage points in alloys with Fe or Co, the only ones that missed, against a bar of 1 and 1.7 for predicting no change", "least_change_taken_as_resolved": "2.2 percentage points"}, "heat of reaction": {"bar": "missed, with an error in a change of 11 kJ for each mole of atoms, against a bar of 8 and 27 for predicting no change", "least_change_taken_as_resolved": "11.1 kJ/mol of atoms"}}}, "warnings": "The compound is in the lowest of the ordered structures that were tried, which isn't always the one that is known, and it may form only when hot or under pressure. Most measured compounds of Cu, Ni, Fe and Co give out more heat than is calculated, so a positive heat needn't mean that one doesn't form. The rivals are the elements and a list of binary compounds, calculated in the same way, with no solid solutions or ternary compounds. Phonons aren't tested.", "volume_change_on_forming_from_the_solid_elements_percent": -8.73, "heat_of_formation_kJ_per_mole_of_atoms": 10.12, "energy_above_its_rivals_kJ_per_mole_of_atoms": 17.28, "rivals_lowest_mixture_by_shares_of_the_atoms": {"Ni": 0.208, "Ag": 0.375, "Pb": 0.083, "NiIn": 0.333}, "largest_move_of_an_atom_on_relaxing_angstrom": 0.33, "largest_strain_of_the_cells_shape_percent": 1.8, "passes_the_test_of_stability": false, "test_of_stability": "On relaxing, no atom moves by over 0.6 Å and the cell's shape strains by at most 12%. The crystal also lies at most 5 kJ for each mole of atoms above its rivals, or, if the compound without additives already lies above its own rivals, at most 5 kJ more than that.", "volume_cubic_angstrom_per_atom": 15.884, "density_g_per_cm3": 10.335, "structure_before_relaxing": {"cell_angstrom": [[5.3464, -4.9446, 0.0], [5.3464, 4.9446, 0.0], [-0.7733, 0.0, 7.2412]], "symbols": ["In", "In", "Ag", "Ag", "Ni", "Ag", "Ni", "Ni", "In", "In", "Ni", "Ag", "Ag", "Ni", "Ni", "Ag", "Pb", "Pb", "Ag", "Ni", "Ag", "Ni", "Ag", "Ni"], "fractional_positions": [[0.08333, 0.25, 0.83333], [0.25, 0.08333, 0.33333], [0.2401, 0.42656, 0.16667], [0.41667, 0.07344, 0.9901], [0.59323, 0.25, 0.34323], [0.09323, 0.90677, 0.0], [0.91667, 0.2599, 0.17656], [0.7401, 0.08333, 0.82344], [0.75, 0.91667, 0.16667], [0.91667, 0.75, 0.66667], [0.90677, 0.09323, 0.5], [0.08333, 0.7401, 0.32344], [0.2599, 0.91667, 0.67656], [0.7599, 0.57344, 0.33333], [0.58333, 0.92656, 0.5099], [0.40677, 0.75, 0.15677], [0.41667, 0.58333, 0.5], [0.58333, 0.41667, 0.0], [0.57344, 0.7599, 0.83333], [0.75, 0.40677, 0.65677], [0.92656, 0.58333, 0.0099], [0.42656, 0.2401, 0.66667], [0.25, 0.59323, 0.84323], [0.07344, 0.41667, 0.4901]]}, "structure_after_relaxing": {"cell_angstrom": [[5.3799, -4.9086, -0.0771], [5.3799, 4.9086, -0.0771], [-0.8832, 0.0, 7.2305]], "symbols": ["In", "In", "Ag", "Ag", "Ni", "Ag", "Ni", "Ni", "In", "In", "Ni", "Ag", "Ag", "Ni", "Ni", "Ag", "Pb", "Pb", "Ag", "Ni", "Ag", "Ni", "Ag", "Ni"], "fractional_positions": [[0.06778, 0.2528, 0.80478], [0.25017, 0.10995, 0.3631], [0.22624, 0.41201, 0.16184], [0.40681, 0.08561, 1.00338], [0.60538, 0.23859, 0.35595], [0.0629, 0.9371, 0.0], [0.91536, 0.24867, 0.20853], [0.75133, 0.08464, 0.79147], [0.7472, 0.93222, 0.19522], [0.89005, 0.74983, 0.6369], [0.90665, 0.09335, 0.5], [0.08162, 0.74644, 0.33315], [0.25356, 0.91838, 0.66685], [0.75959, 0.55316, 0.33151], [0.58202, 0.94463, 0.50435], [0.41743, 0.75255, 0.17238], [0.44557, 0.55443, 0.5], [0.61689, 0.38311, 0.0], [0.58799, 0.77376, 0.83816], [0.76141, 0.39462, 0.64405], [0.91439, 0.59319, -0.00338], [0.44684, 0.24041, 0.66849], [0.24745, 0.58257, 0.82762], [0.05537, 0.41798, 0.49565]]}, "additives_sites": "One ordered arrangement, the lowest that the learned potential PET-MAD found on relaxing candidates. It also gave the starting volume.", "run_times": ["search of arrangements with the learned potential PET-MAD (24 atoms): 121 s on 16 vCPUs (Intel Xeon).", "r²SCAN relaxation of the cell, 2 runs (24 atoms): 3,502 to 5,037 s each on 16 vCPUs (AMD EPYC, Intel Xeon).", "r²SCAN bands in the DFT code (24 atoms): 245 s on 16 vCPUs (Intel Xeon)."]}